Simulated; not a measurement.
{"molecule": "TiCl(NMe2)2", "what": "How chlorobis(dimethylamido)titanium ionises, takes up an electron and breaks into ions, in the gas", "formula": "C4H12ClN2Ti", "ligands": {"NMe2": "dimethylamido"}, "about": "Each species is calculated as one molecule in vacuum, in its lowest form found. Molecules are chosen to fill series, and some have never been made.", "series": ["The ions of MCl(NMe2)2, in the gas", "The ions of Ti(NMe2)2X, in the gas", "The ions of TiClX2, in the gas", "The ions of TiClₙ(NMe2)2, in the gas", "The ions of TiCl₃₋ₙ(NMe2)ₙ, in the gas", "The ions of TiCl(NMe2)ₙ, in the gas", "Ions by the loss of Cl from MCl(NMe2)2, in the gas", "Ions by the loss of X from Ti(NMe2)2X, in the gas", "Ions by the loss of Cl from TiClX2, in the gas", "Ions by the loss of Cl from TiCl₃₋ₙ(NMe2)ₙ, in the gas", "Ions by the loss of Cl from TiCl(NMe2)ₙ, in the gas", "Ions by the loss of NMe2 from MCl(NMe2)2, in the gas", "Ions by the loss of NMe2 from Ti(NMe2)2X, in the gas", "Ions by the loss of X from TiClX2, in the gas", "Ions by the loss of NMe2 from TiClₙ(NMe2)2, in the gas", "Ions by the loss of NMe2 from TiCl₃₋ₙ(NMe2)ₙ, in the gas"], "method": {"program": "PySCF 2.15.1, with density fitting. Our own code converges most of its orbitals, by direct minimisation, moves the atoms, and does some of its sums in a faster order.", "structures": "Relaxed in ωB97X-D3(BJ) and def2-TZVP (def2-SVP on C and H past 12 atoms), with core potentials beyond Kr, and with diffuse s and p functions for an anion. Differences of its forces gave the harmonic vibrations. Hirshfeld's charges and spins rest on spherical, spin-restricted Hartree–Fock atoms in their ground configurations, with fractional fillings.", "search": "A neutral's shapes, conformers and spins were searched with the learned potential OrbMol-v2, and then with DFT. Each ion was relaxed in its likely spins, first in def2-SVP, from the neutral's structure, from forms that the potential proposed and, with up to 8 atoms, from stretched and bent ones. NMe2⁺ also started with a hydrogen moved on to the radical's N, O or S. An ion is given in the lowest form that any start reached, even if its bonds changed. Other isomers weren't searched for, and may lie lower.", "energies": "Differences of single points on those structures, with all electrons and scalar relativity (X2C), in x2c-TZVPPall with diffuse s, p and d functions (on H, x2c-TZVPall with a diffuse s). Each electronic state is the lowest found in ωB97X-D3(BJ), and the other methods start from it. Open shells are unrestricted, and so is a singlet where that was found to lower it. The main method is ωB97M-V, whose VV10 term is added after convergence, and B2GP-PLYP is a double hybrid. Each species has the spin that is lowest in ωB97M-V, unless all three other functionals put another lower. PBE0, and r²SCAN more so, tend to spread a hole or an extra electron too widely, which makes such ions too stable. An anion counts only if it holds its electron, in ωB97M-V and at its own structure, since the energy of one that doesn't depends on the basis.", "shared_terms": "Every method's value includes the same spin–orbit shift, from two-component X2C with Boettger's screening, in a split-valence basis, with 30% exact and 70% non-collinear Slater exchange, whose spin part is scaled where a transition metal's spin would otherwise change. In tests that scaling itself lowered a state by up to 0.14 eV (2% of an ionisation energy), and which states had it isn't recorded. The shift can also miss much of a degenerate level's lowering, which matters most in small radicals of heavy metals. Adiabatic values and thresholds are for 0 K, with the same unscaled zero-point energies. Vertical ones have none. An affinity is positive where the anion lies below the neutral.", "neutrals_whose_search_was_refined_in_PBE0-D3(BJ)_in_dft": ["TiCl(NMe2)2", "Ti(NMe2)2", "NMe2"]}, "checks_against_measurements": ["On 24 measured vertical ionisation energies of transition metals' compounds (d⁰ and d¹⁰ halides and oxides, metallocenes and two carbonyls), ωB97M-V is off by a mean of 0.22 eV (2.3%), which passes the limit of 5% that was set beforehand, as do its trends. It had no case like this one, so this counts as unchecked.", "On 23 measured adiabatic ionisation energies of transition metals' compounds (small oxides, carbonyls, Cp compounds and three monofluorides), ωB97M-V is off by a mean of 0.22 eV (2.9%), which passes the limit of 5% that was set beforehand, as do its trends. It had no case like this one, so this counts as unchecked.", "On 36 measured adiabatic electron affinities of transition metals' compounds (mostly oxides and carbonyls, with only two halides), ωB97M-V is off by a mean of 0.20 eV (9.8%), which passes the limit of 12% that was set beforehand, as do its trends. It had no case like this one, so this counts as unchecked.", "On 14 measured vertical detachment energies (two thirds of them of metal halides' closed-shell anions), ωB97M-V is off by a mean of 0.13 eV (2.7%), but that is too few to judge. It gave no value for 1 more. Its mean signed error is -2.0%, and its largest is 0.22 eV. Its differences between related molecules are 17% off, and 5 of the 5 that are clearly not zero have the right sign. The other methods' mean errors are PBE0-D3(BJ) 11.1% on 14, r²SCAN-D4 15.0% on 14, B2GP-PLYP-D3(BJ) 5.4% on 14, CCSD(T) 1.2% on 14.", "On 16 measured thresholds of dissociative ionisation (of halomethanes, three hydrides and three carbonyls), ωB97M-V is off by a mean of 0.25 eV (2.1%), which passes the limit of 3% that was set beforehand, as do its trends. It had no case like this one, so this counts as unchecked.", "Vertical affinities and the other thresholds have no check of their own."], "check_of_the_search": "120 of these molecules, of up to 25 atoms, were drawn at random and calculated again from other starts, with twice the search. Of 63 main-group ones, 59 kept their ionisation energies and adiabatic affinity within 0.05 eV (about 0.5% of an ionisation energy), and in 1 a value changed by over 0.2 eV or only one search found the ion. Of 57 with a transition metal, 54 kept their ionisation energies and adiabatic affinity within 0.05 eV (about 0.5% of an ionisation energy), and in none a value changed by over 0.2 eV or only one search found the ion.", "check_in_a_second_code": "Psi4 1.11 repeated ωB97M-V's single points for 56 small molecules drawn at random, from its own first guess and with no search for the electronic state. Of 99 adiabatic ionisation energies and affinities, 88 agree within 0.02 eV (about 0.2% of an ionisation energy, or 1% of an affinity), and 9 differ by over 0.1 eV. In 8 of those Psi4's total energies are the higher, as they would be if it stopped in a higher state. The median difference is 0.3 meV. ", "doubts": ["Some of these results are doubtful; see the notes after them."], "ionisation": {"vertical_ionisation_energy": {"eV": {"ωB97M-V": 6.86, "PBE0-D3(BJ)": 6.66, "r²SCAN-D4": 6.39, "B2GP-PLYP-D3(BJ)": 6.31}, "agreement": "They agree on its sign, and span 0.55 eV (8% of ωB97M-V's).", "of_which_eV": {"spin–orbit": 0.0}}, "adiabatic_ionisation_energy": {"eV": {"ωB97M-V": 6.67, "PBE0-D3(BJ)": 6.51, "r²SCAN-D4": 6.29, "B2GP-PLYP-D3(BJ)": 6.21}, "agreement": "They agree on its sign, and span 0.46 eV (7% of ωB97M-V's).", "of_which_eV": {"zero-point": 0.05, "spin–orbit": 0.0}}, "the_ion's_relaxation_from_the_neutral's_structure_in_ωB97M-V_eV": -0.24, "the_orbital_that_is_emptied_in_ωB97M-V": {"percent_on": {"Ti 3d": 80, "Ti 4s": 13, "beyond the free atoms' filled and partly filled shells": 5}, "rms_radius_Å": 1.2, "without_that_electron_it_is_a": "singlet"}}, "attachment": {"vertical_electron_affinity": {"eV": {"ωB97M-V": 0.16, "PBE0-D3(BJ)": 0.06, "r²SCAN-D4": 0.1, "B2GP-PLYP-D3(BJ)": -0.09}, "agreement": "They disagree on its sign, and span 0.25 eV (156% of ωB97M-V's).", "of_which_eV": {"spin–orbit": 0.0}}, "adiabatic_electron_affinity": {"eV": {"ωB97M-V": 0.62, "PBE0-D3(BJ)": 0.58, "r²SCAN-D4": 0.47, "B2GP-PLYP-D3(BJ)": 0.45}, "agreement": "They agree on its sign, and span 0.17 eV (27% of ωB97M-V's).", "of_which_eV": {"zero-point": 0.11, "spin–orbit": 0.0}}, "anion's_vertical_detachment_energy": {"eV": {"ωB97M-V": 1.04, "PBE0-D3(BJ)": 1.0, "r²SCAN-D4": 0.87, "B2GP-PLYP-D3(BJ)": 0.88}, "agreement": "They agree on its sign, and span 0.17 eV (16% of ωB97M-V's).", "of_which_eV": {"spin–orbit": 0.0}}, "the_ion's_relaxation_from_the_neutral's_structure_in_ωB97M-V_eV": -0.36, "the_extra_electron's_orbital_in_the_relaxed_anion_in_ωB97M-V": {"percent_on": {"Ti 3d": 91}, "rms_radius_Å": 1.2, "without_that_electron_it_is_a": "doublet"}}, "breaking": {"a_threshold_is": "The least energy that an electron has to bring, for two parts at rest in their lowest forms. An ion can appear later than that, since no barrier or rate of breaking is calculated, and attachment happens only at the molecule's resonances, which aren't calculated either. A negative threshold means that the step gives out energy. To break a bond into neutrals or an ion pair, an electron usually has to excite the molecule first, which can take several eV more than the energy given. Only the breaks that are listed were calculated, and another, such as one within a ligand or the loss of H2 or HX, may need less.", "breaks": [{"parts": [{"species": "Ti(NMe2)2", "name": "bis(dimethylamido)titanium", "spins": {"Ti(NMe2)2": "triplet", "Ti(NMe2)2⁺": "doublet", "Ti(NMe2)2⁻": "doublet"}, "in_ωB97M-V_eV": {"adiabatic ionisation energy": 5.7, "adiabatic electron affinity": 0.4}}, {"species": "Cl", "name": "chlorine atom", "spins": {"Cl": "doublet", "Cl⁺": "triplet", "Cl⁻": "singlet"}, "in_ωB97M-V_eV": {"adiabatic ionisation energy": 12.99, "adiabatic electron affinity": 3.59}}], "thresholds": [{"bond dissociation energy at 0 K": "TiCl(NMe2)2 → Ti(NMe2)2 + Cl", "eV": {"ωB97M-V": 5.15, "PBE0-D3(BJ)": 5.06, "r²SCAN-D4": 5.13, "B2GP-PLYP-D3(BJ)": 5.17}, "agreement": "They agree on its sign, and span 0.11 eV (2% of ωB97M-V's).", "of_which_eV": {"zero-point": -0.07, "spin–orbit": -0.04}}, {"dissociative ionisation": "e⁻ + TiCl(NMe2)2 → Ti(NMe2)2⁺ + Cl + 2 e⁻", "eV": {"ωB97M-V": 10.85, "PBE0-D3(BJ)": 10.78, "r²SCAN-D4": 10.9, "B2GP-PLYP-D3(BJ)": 10.83}, "agreement": "They agree on its sign, and span 0.12 eV (1% of ωB97M-V's).", "of_which_eV": {"zero-point": -0.04, "spin–orbit": -0.04}, "dissociation_energy_of_TiCl(NMe2)2⁺_into_these_in_ωB97M-V_eV": 4.18}, {"dissociative ionisation": "e⁻ + TiCl(NMe2)2 → Ti(NMe2)2 + Cl⁺ + 2 e⁻", "eV": {"ωB97M-V": 18.13, "PBE0-D3(BJ)": 18.03, "r²SCAN-D4": 18.16, "B2GP-PLYP-D3(BJ)": 18.06}, "agreement": "They agree on its sign, and span 0.13 eV (1% of ωB97M-V's).", "of_which_eV": {"zero-point": -0.07, "spin–orbit": -0.01}, "dissociation_energy_of_TiCl(NMe2)2⁺_into_these_in_ωB97M-V_eV": 11.47}, {"dissociative attachment": "e⁻ + TiCl(NMe2)2 → Ti(NMe2)2⁻ + Cl", "eV": {"ωB97M-V": 4.75, "PBE0-D3(BJ)": 4.81, "r²SCAN-D4": 4.95, "B2GP-PLYP-D3(BJ)": 5.0}, "agreement": "They agree on its sign, and span 0.25 eV (5% of ωB97M-V's).", "of_which_eV": {"zero-point": -0.12, "spin–orbit": -0.04}, "dissociation_energy_of_TiCl(NMe2)2⁻_into_these_in_ωB97M-V_eV": 5.37}, {"dissociative attachment": "e⁻ + TiCl(NMe2)2 → Ti(NMe2)2 + Cl⁻", "eV": {"ωB97M-V": 1.56, "PBE0-D3(BJ)": 1.54, "r²SCAN-D4": 1.56, "B2GP-PLYP-D3(BJ)": 1.67}, "agreement": "They agree on its sign, and span 0.13 eV (8% of ωB97M-V's).", "of_which_eV": {"zero-point": -0.07, "spin–orbit": 0.0}, "dissociation_energy_of_TiCl(NMe2)2⁻_into_these_in_ωB97M-V_eV": 2.18}, {"ion pair": "e⁻ + TiCl(NMe2)2 → Ti(NMe2)2⁺ + Cl⁻ + e⁻", "eV": {"ωB97M-V": 7.26, "PBE0-D3(BJ)": 7.27, "r²SCAN-D4": 7.33, "B2GP-PLYP-D3(BJ)": 7.32}, "agreement": "They agree on its sign, and span 0.07 eV (1% of ωB97M-V's).", "of_which_eV": {"zero-point": -0.04, "spin–orbit": 0.0}}]}, {"parts": [{"species": "TiCl(NMe2)", "name": "chloro(dimethylamido)titanium", "spins": {"TiCl(NMe2)": "triplet", "TiCl(NMe2)⁺": "doublet", "TiCl(NMe2)⁻": "doublet"}, "in_ωB97M-V_eV": {"adiabatic ionisation energy": 6.69, "adiabatic electron affinity": 0.79}}, {"species": "NMe2", "name": "dimethylaminyl radical", "spins": {"NMe2": "doublet", "NMe2⁺": "singlet", "NMe2⁻": "singlet"}, "in_ωB97M-V_eV": {"adiabatic ionisation energy, to NMe2⁺ (rearranged)": 5.76, "adiabatic electron affinity": 0.47}, "notes": ["NMe2⁺ has 1 stretched or broken C–H bond (1.97 Å) and 1 new N–H contact at a bonding distance (1.02 Å).", "In the search's def2-SVP, the lowest form with the neutral's bonds is a triplet 3.2 eV higher, which may not be a minimum."]}], "thresholds": [{"bond dissociation energy at 0 K": "TiCl(NMe2)2 → TiCl(NMe2) + NMe2", "eV": {"ωB97M-V": 3.46, "PBE0-D3(BJ)": 3.41, "r²SCAN-D4": 3.44, "B2GP-PLYP-D3(BJ)": 3.63}, "agreement": "They agree on its sign, and span 0.22 eV (6% of ωB97M-V's).", "of_which_eV": {"zero-point": -0.13, "spin–orbit": 0.0}}, {"dissociative ionisation": "e⁻ + TiCl(NMe2)2 → TiCl(NMe2)⁺ + NMe2 + 2 e⁻", "eV": {"ωB97M-V": 10.15, "PBE0-D3(BJ)": 10.09, "r²SCAN-D4": 10.1, "B2GP-PLYP-D3(BJ)": 10.23}, "agreement": "They agree on its sign, and span 0.14 eV (1% of ωB97M-V's).", "of_which_eV": {"zero-point": -0.11, "spin–orbit": 0.0}, "dissociation_energy_of_TiCl(NMe2)2⁺_into_these_in_ωB97M-V_eV": 3.49}, {"dissociative ionisation": "e⁻ + TiCl(NMe2)2 → TiCl(NMe2) + NMe2⁺ (rearranged) + 2 e⁻", "eV": {"ωB97M-V": 9.22, "PBE0-D3(BJ)": 9.3, "r²SCAN-D4": 9.43, "B2GP-PLYP-D3(BJ)": 9.36}, "agreement": "They agree on its sign, and span 0.21 eV (2% of ωB97M-V's).", "of_which_eV": {"zero-point": 0.02, "spin–orbit": 0.0}, "dissociation_energy_of_TiCl(NMe2)2⁺_into_these_in_ωB97M-V_eV": 2.55}, {"dissociative attachment": "e⁻ + TiCl(NMe2)2 → TiCl(NMe2)⁻ + NMe2", "eV": {"ωB97M-V": 2.67, "PBE0-D3(BJ)": 2.85, "r²SCAN-D4": 2.9, "B2GP-PLYP-D3(BJ)": 3.09}, "agreement": "They agree on its sign, and span 0.42 eV (16% of ωB97M-V's).", "of_which_eV": {"zero-point": -0.17, "spin–orbit": 0.0}, "dissociation_energy_of_TiCl(NMe2)2⁻_into_these_in_ωB97M-V_eV": 3.3}, {"dissociative attachment": "e⁻ + TiCl(NMe2)2 → TiCl(NMe2) + NMe2⁻", "eV": {"ωB97M-V": 2.99, "PBE0-D3(BJ)": 3.02, "r²SCAN-D4": 3.04, "B2GP-PLYP-D3(BJ)": 3.16}, "agreement": "They agree on its sign, and span 0.17 eV (6% of ωB97M-V's).", "of_which_eV": {"zero-point": -0.21, "spin–orbit": 0.0}, "dissociation_energy_of_TiCl(NMe2)2⁻_into_these_in_ωB97M-V_eV": 3.62}, {"ion pair": "e⁻ + TiCl(NMe2)2 → TiCl(NMe2)⁻ + NMe2⁺ (rearranged) + e⁻", "eV": {"ωB97M-V": 8.43, "PBE0-D3(BJ)": 8.74, "r²SCAN-D4": 8.89, "B2GP-PLYP-D3(BJ)": 8.82}, "agreement": "They agree on its sign, and span 0.46 eV (5% of ωB97M-V's).", "of_which_eV": {"zero-point": -0.02, "spin–orbit": 0.0}}]}], "notes": ["In ωB97M-V the lowest dissociative ionisation here is e⁻ + TiCl(NMe2)2 → TiCl(NMe2) + NMe2⁺ (rearranged) + 2 e⁻, at 9.22 eV. It's the lowest in the other methods too.", "Of the thresholds given, the lowest whose ion keeps its own bonds is e⁻ + TiCl(NMe2)2 → TiCl(NMe2)⁺ + NMe2 + 2 e⁻, at 10.15 eV.", "In ωB97M-V the lowest dissociative attachment here is e⁻ + TiCl(NMe2)2 → Ti(NMe2)2 + Cl⁻, at 1.56 eV. It's the lowest in the other methods too."]}, "structures": [{"species": "TiCl(NMe2)2", "spin": "doublet", "⟨S²⟩_in_ωB97M-V": 0.75, "in_ωB97X-D3(BJ)": {"parts": [{"part": "Ti", "count": 1, "Hirshfeld_charge_e": 0.46, "Hirshfeld_spin": 1.0}, {"part": "Cl", "count": 1, "distances_Å": {"Ti–Cl": 2.265}, "Hirshfeld_charge_e": -0.27, "Hirshfeld_spin": 0.01}, {"part": "NMe2", "count": 2, "distances_Å": {"Ti–N": 1.888}, "Hirshfeld_charge_e": -0.1, "Hirshfeld_spin": 0.0}], "angles_degrees": {"Cl–Ti–N": [120], "N–Ti–N": [121]}, "zero_point_energy_eV": 4.504, "atoms_Å": "Ti 0.000 0.000 0.000; Cl -1.202 -1.121 1.558; C 0.317 2.402 1.610; N 0.452 1.810 0.289; C 0.907 2.750 -0.716; H 1.287 2.788 1.979; H -0.402 3.243 1.603; H -0.047 1.655 2.333; H 0.935 2.278 -1.710; H 0.229 3.622 -0.784; H 1.922 3.132 -0.490; C 1.604 -0.474 -2.466; N 0.528 -0.880 -1.584; C -0.119 -2.114 -1.997; H 2.109 0.425 -2.080; H 2.369 -1.268 -2.556; H 1.236 -0.247 -3.485; H 0.601 -2.953 -2.041; H -0.912 -2.391 -1.284; H -0.582 -2.012 -2.997"}}, {"species": "TiCl(NMe2)2⁺", "spin": "singlet", "spins_relaxed": ["singlet", "triplet"], "starts_relaxed": {"by the learned potential": 30, "by DFT": 3}, "in_ωB97X-D3(BJ)": {"parts": [{"part": "Ti", "count": 1, "Hirshfeld_charge_e": 0.74}, {"part": "Cl", "count": 1, "distances_Å": {"Ti–Cl": 2.182}, "Hirshfeld_charge_e": -0.11}, {"part": "NMe2", "count": 1, "distances_Å": {"Ti–N": 1.816}, "Hirshfeld_charge_e": 0.17}, {"part": "NMe2", "count": 1, "distances_Å": {"Ti–N": 1.804}, "Hirshfeld_charge_e": 0.2}], "angles_degrees": {"Cl–Ti–N": [116, 119], "N–Ti–N": [115]}, "zero_point_energy_eV": 4.551, "atoms_Å": "Ti 0.000 0.000 0.000; Cl -1.478 -1.101 1.167; C -0.448 2.318 1.391; N 0.574 1.615 0.601; C 1.847 2.325 0.533; H -0.120 2.426 2.437; H -0.630 3.317 0.962; H -1.402 1.764 1.391; H 2.603 1.727 0.010; H 1.720 3.287 0.010; H 2.211 2.528 1.553; C 2.154 -0.326 -1.755; N 1.247 -1.006 -0.828; C 1.440 -2.452 -0.714; H 1.873 0.734 -1.875; H 3.194 -0.374 -1.394; H 2.096 -0.800 -2.747; H 2.459 -2.664 -0.354; H 0.717 -2.878 -0.006; H 1.303 -2.929 -1.698"}}, {"species": "TiCl(NMe2)2⁻", "spin": "triplet", "⟨S²⟩_in_ωB97M-V": 2.0, "spins_relaxed": ["singlet", "triplet"], "electronic_energies_of_other_low_spins_over_this_one_eV": {"singlet": {"ωB97M-V": 0.14, "PBE0-D3(BJ)": 0.25, "r²SCAN-D4": 0.17, "B2GP-PLYP-D3(BJ)": 0.25, "note": "This is a mixture of spins (⟨S²⟩ is 0.66 in ωB97M-V), so the pure singlet's gap may differ much."}}, "starts_relaxed": {"by the learned potential": 52, "by DFT": 4}, "in_ωB97X-D3(BJ)": {"parts": [{"part": "Ti", "count": 1, "Hirshfeld_charge_e": 0.2, "Hirshfeld_spin": 1.82}, {"part": "Cl", "count": 1, "distances_Å": {"Ti–Cl": 2.388}, "Hirshfeld_charge_e": -0.43, "Hirshfeld_spin": 0.04}, {"part": "NMe2", "count": 1, "distances_Å": {"Ti–N": 1.997}, "Hirshfeld_charge_e": -0.38, "Hirshfeld_spin": 0.05}, {"part": "NMe2", "count": 1, "distances_Å": {"Ti–N": 2.0}, "Hirshfeld_charge_e": -0.4, "Hirshfeld_spin": 0.09}], "angles_degrees": {"Cl–Ti–N": [119, 128], "N–Ti–N": [111]}, "zero_point_energy_eV": 4.399, "atoms_Å": "Ti 0.000 0.000 0.000; Cl -0.185 -1.482 1.863; C 0.246 2.746 1.248; N 0.255 1.980 0.030; C 0.423 2.814 -1.129; H 1.197 3.309 1.409; H -0.574 3.503 1.279; H 0.112 2.084 2.122; H 0.429 2.198 -2.044; H -0.389 3.571 -1.240; H 1.381 3.388 -1.107; C 1.771 -0.669 -2.380; N 0.461 -0.758 -1.792; C -0.450 -1.466 -2.652; H 2.456 -0.121 -1.710; H 2.230 -1.667 -2.580; H 1.768 -0.129 -3.358; H -0.115 -2.507 -2.876; H -1.448 -1.540 -2.184; H -0.590 -0.967 -3.642"}}], "notes_on_the_results": {"doubts": ["ωB97M-V lies 0.30 eV outside the other functionals' range for e⁻ + TiCl(NMe2)2 → TiCl(NMe2)⁻ + NMe2⁺ (rearranged) + e⁻, so the main value is unsure. In smaller compounds of transition metals where it did so, CCSD(T) usually lay towards the others.", "The singlet of TiCl(NMe2)2⁻ lies too close to its triplet to be sure of its spin.", "In the reference determinant of B2GP-PLYP-D3(BJ), Ti(NMe2)2⁻ is a mixture of spins (⟨S²⟩ is 1.41, against 0.75 for a pure doublet), which makes B2GP-PLYP-D3(BJ) less sure.", "The methods disagree on the spin of TiCl(NMe2)⁻: the quartet is lower in r²SCAN-D4, by up to 0.03 eV. The relaxed TiCl(NMe2)⁻ is taken as the doublet in every method.", "In the reference determinant of B2GP-PLYP-D3(BJ), TiCl(NMe2)⁻ is a mixture of spins (⟨S²⟩ is 1.35, against 0.75 for a pure doublet), which makes B2GP-PLYP-D3(BJ) less sure.", "In ωB97M-V, TiCl(NMe2)2⁻ at the neutral's structure is a mixture of spins (⟨S²⟩ is 0.25, against 0.00 for a pure singlet), and no energy is corrected for that.", "In B2GP-PLYP-D3(BJ), TiCl(NMe2)2⁻ at the neutral's structure slid away from the electronic state that it started in."]}, "run_times": ["ωB97X-D3(BJ) relaxations of a neutral species, with its vibrations, and its single points in four functionals and with spin–orbit coupling, and its ions at that structure, its Hartree–Fock orbitals and its dipole in small fields, in PySCF, 2 runs (19 to 20 atoms): 2,494 to 3,255 s each on 8 vCPUs (AMD EPYC).", "search over the ions' shapes, conformers and spins, with the learned potential OrbMol-v2, 4 runs (9 to 20 atoms): 64 to 127 s each on 4 vCPUs (AMD EPYC, Intel Xeon).", "ωB97X-D3(BJ) relaxations of a cation, with its vibrations, and its single points in four functionals and with spin–orbit coupling, in PySCF, 2 runs (19 to 20 atoms): 992 to 1,880 s each on 8 vCPUs (AMD EPYC, Intel Xeon).", "ωB97X-D3(BJ) relaxations of an anion, with its vibrations, and its single points in four functionals and with spin–orbit coupling, in PySCF, 2 runs (19 to 20 atoms): 2,340 to 3,222 s each on 8 vCPUs (AMD EPYC).", "ωB97X-D3(BJ) relaxations of a neutral species, with its vibrations, and its single points in four functionals and with spin–orbit coupling, and its ions at that structure, its Hartree–Fock orbitals and its dipole in small fields, in PySCF, 3 runs (1 to 11 atoms): 20 to 2,710 s each on 4 vCPUs (AMD EPYC).", "ωB97X-D3(BJ) relaxations of a cation, with its vibrations, and its single points in four functionals and with spin–orbit coupling, in PySCF, 3 runs (1 to 11 atoms): 14 to 893 s each on 4 vCPUs (AMD EPYC, Intel Xeon).", "ωB97X-D3(BJ) relaxations of an anion, with its vibrations, and its single points in four functionals and with spin–orbit coupling, in PySCF, 3 runs (1 to 11 atoms): 13 to 4,080 s each on 4 vCPUs (AMD EPYC).", "search over shapes, conformers and spins, with the learned potential OrbMol-v2 (11 atoms): 53 s on 4 vCPUs (AMD EPYC).", "a repeat of two charges' ωB97M-V single points, for the orbital between them, in PySCF (20 atoms): 407 s on 8 vCPUs (Intel Xeon)."]}